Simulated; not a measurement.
{"formula": "Ba2CaFeO6", "space_group": "Fm-3m", "property": "relaxed structure and formation energy", "method": {"name": "r²SCAN+U (U = 2.5 eV on Fe)", "program": "dft", "known_error": "On oxides and halides with a U in our tests, it missed measured formation enthalpies by 0.03 eV per atom and volumes by 1% on average. Its competing phases and elements may have used one too. Put on one zero, their energies agreed within 0.13 meV per atom in nine of ten, but about one magnetic run in fifty ended in another state."}, "notes": ["A learned potential took the relaxation's first steps, and DFT finished it. No distortion of lower symmetry was looked for, except any that an order of spins or orbitals brings, so the crystal may be unstable against one.", "The hull is built from a list of measured and predicted phases of these elements, in the same method. Most of those were relaxed by a learned potential and then loosely by DFT, which in a few left the potential's cell as it was.", "The energies of the metals with a U, and of O₂, F₂ and Cl₂, each have a shift that is fitted to measured formation enthalpies.", "The states at the Fermi level are averaged over about 0.1 eV.", "The formation energy is relative to bcc Ba, fcc Ca, Fe's fitted energy and O₂'s fitted energy.", "Our list of phases has no other structure of this formula, so none was compared.", "r²SCAN+U can choose the wrong magnetic order, or give one to a crystal that really has none."], "caution": "Some of these results are doubtful; see the notes after them.", "structure": {"cell": {"a": 8.237}, "sites": [["Ba", "8c", 0.25, 0.25, 0.25], ["Ca", "4a", 0, 0, 0], ["Fe", "4b", 0.5, 0.5, 0.5], ["O", "24e", 0.2753, 0, 0]], "relaxed_in": "r²SCAN+U (U = 2.5 eV on Fe)", "before_relaxation": {"source": "a calculated one from the Open Quantum Materials Database", "space_group": "Fm-3m", "cell": {"a": 8.247}, "sites": [["Ba", "8c", 0.25, 0.25, 0.25], ["Ca", "4a", 0, 0, 0], ["Fe", "4b", 0.5, 0.5, 0.5], ["O", "24e", 0.2742, 0, 0]]}}, "values": {"formation_energy_eV_per_atom": -2.362, "energy_above_hull_meV_per_atom": 76, "band_gap_eV": 0.0, "states_at_fermi_level_per_eV_per_atom": 0.44, "unenhanced_sommerfeld_coefficient_mJ_per_K2_per_mol_of_atoms": 1.04, "density_g_per_cm3": 5.55, "volume_Å3_per_atom": 13.97, "magnetic_order": "ferromagnetic", "kind_of_order_is_decided_in_this_method": true, "net_moment_μB_per_formula_unit": 4.0, "dimensions_of_bonding": 3, "is_polar": false, "nearest_neighbours_Å": {"Fe–O": 1.85, "Ca–O": 2.27, "Ba–O": 2.92}, "neighbours": {"Ba": "12 O at 2.92 Å [BaO₁₂ cuboctahedron]", "Ca": "6 O at 2.27 Å [CaO₆ octahedron]", "Fe": "6 O at 1.85 Å [FeO₆ octahedron]", "O": "1 Fe at 1.85 Å, 1 Ca at 2.27 Å and 4 Ba at 2.92 Å"}, "shortest_distances_of_other_pairs_Å": {"Ba–Ca": 3.57, "Ba–Fe": 3.57}, "lowest_mixture_of_other_formulas": [{"formula": "Ba3CaFe2O9", "space_group": "P6_3/mmc", "share_of_atoms": 0.75, "formation_energy_eV_per_atom": -2.374, "structure_is_by_analogy": true}, {"formula": "BaO2", "space_group": "I4/mmm", "share_of_atoms": 0.15, "formation_energy_eV_per_atom": -2.186, "structure_is_from": "the Materials Project"}, {"formula": "CaO", "space_group": "Fm-3m", "share_of_atoms": 0.1, "formation_energy_eV_per_atom": -3.293, "structure_is_from": "the Materials Project"}], "energy_above_that_mixture_meV_per_atom": 76}, "notes_on_the_results": {"notes": ["Through its 12 O, Ba shares faces with 6 Ba, 4 Ca and 4 Fe, and corners with 12 Ba. Through its 6 O, Ca shares faces with 8 Ba, and corners with 6 Fe. Through its 6 O, Fe shares faces with 8 Ba, and corners with 6 Ca.", "The Fe ions lie on a symmetry axis and, by a rough count from the net moment, may have their d level partly filled. Uniform strains that split it led to no clearly lower state, but no run started from a Jahn–Teller distortion that alternates from ion to ion. So r²SCAN+U could have missed a gap that needs such a distortion, or an order of the orbitals or charges.", "Occupations of the d shells' natural orbitals, out of 1 for each spin, with U = 2.5 eV on Fe: Fe, majority 0.99 × 3, 0.64 × 2 and minority 0.44 × 2, 0.23 × 3.", "The electrons with a U may settle in several states, and this is the lowest that a search found in this cell.", "The crystal comes out as a metal with its U, which suits insulators: a U favours moments, and an order of charges or orbitals that would open a gap can be missed."]}, "run_times": {"relaxation_and_ground_state": ["The learned potential PET-OMat, first guess at the structure, which DFT may not use (10 atoms): 12 s on 4 vCPUs (AMD EPYC).", "r²SCAN+U single point, 25 runs (spin-polarised): from 7 s (10 atoms, 4×4×4 k-mesh) to 43 s (10 atoms, 9×9×9 k-mesh) on 4 vCPUs (AMD EPYC), summing to 5.3 min.", "r²SCAN+U single point, 5 runs (spin-polarised): from 9 s (20 atoms, 108 k-points, light settings) to 38 s (40 atoms, 256 k-points) on 16 vCPUs (AMD EPYC), summing to 93 s.", "r²SCAN+U search for the lowest filling of the orbitals, 2 runs (10 atoms, 16 k-points, spin-polarised, light settings): 5 to 14 s each on 4 vCPUs (AMD EPYC).", "r²SCAN+U relaxation, 3 runs (spin-polarised): from 11 s (10 atoms, 7×7×7 k-mesh, 5 steps) to 34 s (20 atoms, 392 k-points, 4 steps) on 16 vCPUs (AMD EPYC), summing to 73 s.", "r²SCAN+U single point (10 atoms, 6×6×6 k-mesh, light settings): 5 s on 4 vCPUs (AMD EPYC).", "r²SCAN+U single point with band energies, 2 runs (10 atoms, 1,024 k-points, spin-polarised): 11 s (bands at 18 k-points) and 14 s (bands at 68 k-points) on 16 vCPUs (AMD EPYC).", "r²SCAN+U single point with band energies (10 atoms, 1,024 k-points, bands at 6 k-points, spin-polarised): 23 s on 4 vCPUs (AMD EPYC).", "Together these used 76 vCPU-minutes."]}}